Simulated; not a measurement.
{"formula": "MgMn(CO3)2", "space_group": "R-3", "property": "surface energy and band edges", "of": {"face": "(1 0 -1 4)", "termination": "O, with O at 0.10 Å and MgMnC2O2 at 0.81 Å beneath it as cut"}, "method": {"name": "r²SCAN+U (U = 1.7 eV on Mn) on a slab, with HSE06 for the band edges that are marked so", "program": "dft", "known_error": "Magnets with a gap are untested, and on ten faces of other crystals ionisation energies were on average 0.8 eV too low in r²SCAN and 0.4 eV off in HSE06, and up to 1.7 and 1.1 too low. No slab in those tests had a U."}, "notes": ["The slab was started in the crystal's magnetic order, and no other was tried at the face.", "The band edges are the crystal's own, and leave out the face's states in the gap.", "The moments are sizes, for each element's outermost atoms, however deep those lie. Each is within a sphere whose radius is about 0.4 of its atom's shortest bond, so a change in that bond at the face changes the value by that alone.", "The cut breaks 5.7 Mg–O (2.09 Å) and 5.7 Mn–O (2.21 Å) bonds per nm², for the two new faces together.", "With a U, the d or f electrons at a face may have several states, and no other was sought.", "The slab is bare and stoichiometric. A learned potential (PET-OMat) chose its cut and starting positions, from which r²SCAN+U relaxed it, with its middle held. A reconstruction may have been missed.", "The remaining notes are on the crystal's structure and ground state.", "In our tests on oxides of divalent Mn or Ni, the gap in r²SCAN with a U was mostly too narrow, by up to 1.8 eV.", "r²SCAN+U can choose the wrong magnetic order, or give one to a crystal that really has none."], "structure": {"cell": {"a": 4.71, "c": 15.28}, "sites": [["Mg", "3a", 0, 0, 0], ["Mn", "3b", 0, 0, 0.5], ["C", "6c", 0, 0, 0.2529], ["O", "18f", 0.0135, 0.2793, 0.7474]], "relaxed_in": "r²SCAN+U (U = 1.7 eV on Mn)", "starting_structure": "a calculated one from the Materials Project", "slab": {"atoms": 120, "thickness_A": 16.7, "surface_cell": {"a": 8.82, "b": 8.82, "gamma": 115.4}}}, "values": {"surface_energy_J_per_m2": 0.57, "ionisation_energy_eV": 6.46, "electron_affinity_eV": 1.95, "ionisation_energy_hse06_eV": 7.23, "electron_affinity_hse06_eV": 1.58, "gap_at_face_eV": 4.29, "filled_surface_states_above_valence_top_eV": 0.22, "tensile_surface_stress_averaged_over_directions_N_per_m": 1.4, "outer_atoms_move_out_from_slab_middle_A": {"O": -0.06}, "moment_within_spheres_of_topmost_atoms_μB": {"Mn": 4.22}, "their_moment_within_spheres_in_the_crystal_μB": {"Mn": 4.32}}, "ground_state": {"method": "r²SCAN+U", "program": "dft", "energy_above_hull_meV_per_atom": 0, "magnetic_order": "antiferromagnetic"}, "run_times": {"this_property": ["The learned potential PET-OMat, first guess at the structure, which DFT may not use (20 atoms): 7 s on 4 vCPUs (Intel Xeon).", "The learned potential PET-OMat, screening and relaxations of candidate slabs, 4 runs: from 77 s (at most 96 atoms, 1 face) to 8.5 min (at most 200 atoms, 5 faces) on 16 vCPUs (AMD EPYC), summing to 18 min.", "r²SCAN+U relaxation in a fixed cell, 8 runs (spin-polarised, cell with vacuum): from 37 s (80 atoms, 4 k-points, 4 steps) to 4.2 min (120 atoms, 8 k-points, 6 steps) on 16 vCPUs (Intel Xeon), summing to 15 min.", "r²SCAN+U single point, 15 runs (spin-polarised): from 6 s (20 atoms, 81 k-points) to 1.9 min (100 atoms, 12 k-points, cell with vacuum) on 16 vCPUs, summing to 13 min.", "r²SCAN+U single point with band energies, 5 runs (spin-polarised): from 10 s (20 atoms, 48 k-points, bands at 1 k-point) to 6.9 min (100 atoms, 12 k-points, bands at 22 k-points, cell with vacuum) on 16 vCPUs (Intel Xeon), summing to 21 min.", "r²SCAN+U single point with band energies (20 atoms, 30 k-points, bands at 1 k-point, spin-polarised): 15 s on 4 vCPUs (Intel Xeon).", "HSE06 single point with band energies (20 atoms, 30 k-points, bands at 5 k-points, spin-polarised): 39 s on 16 vCPUs (Intel Xeon).", "HSE06 single point, 4 runs (spin-polarised, cell with vacuum): from 2.6 min (80 atoms, 4 k-points) to 6.5 min (80 atoms, 6 k-points) on 16 vCPUs (Intel Xeon), summing to 18 min.", "Together these used 23 vCPU-hours.", "These runs were for 4 cuts of its faces together."]}}